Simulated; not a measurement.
{"formula": "RbBeCl3", "space_group": "C2/m", "property": "effective masses", "method": {"name": "r²SCAN+rVV10 without spin–orbit coupling or phonons, as the bare bands' conductivity masses, averaged over each edge's carriers at 300 K", "program": "The DFT code and BoltzTraP2 26.3.1", "known_error": "We have no test on bands as narrow as its holes', whose masses depend strongly on the functional, and whose real carriers often hop as small polarons, while in our tests the electrons' masses of 12 semiconductors were 8% off HSE06's."}, "notes": ["A carrier's mass is the harmonic mean over directions.", "The distance to the next band is the least at one k-point, among the states within 0.1 eV of the edge.", "Coordinates of k are in the reciprocal axes of the conventional cell.", "The remaining notes are on the crystal's structure and ground state.", "The gap of a halide in r²SCAN+rVV10 is typically 25 to 35% too narrow, by our tests."], "values": {"electron_mass_mₑ": 0.42, "electron_masses_by_direction_mₑ": {"at 3° from the normal to the bc plane": 0.41, "along b": 0.42, "at 3° from c": 0.43}, "electron_density_of_states_mass_mₑ": 0.41, "effective_density_of_conduction_states_at_300_K_per_cm3": 6.7e+18, "conduction_bottom_at": "Γ", "distance_to_the_next_conduction_band_eV": 0.38, "hole_mass_mₑ": 5.3, "hole_masses_by_direction_mₑ": {"at 17° from c": 3.8, "along b": 4.7, "at 17° from the normal to the bc plane": 10}, "hole_density_of_states_mass_mₑ": 11, "effective_density_of_valence_states_at_300_K_per_cm3": 9.8e+20, "valence_top_at": "near k = (0, 0.4, 0.5)", "distance_to_the_next_valence_band_eV": 0.0}, "structure": {"cell": {"a": 10.806, "b": 8.805, "c": 5.244, "beta": 91.04}, "sites": [["Rb", "4i", 0.1772, 0, 0.7249], ["Be", "4g", 0, 0.3435, 0], ["Cl", "4i", 0.3981, 0, 0.2066], ["Cl", "8j", 0.1088, 0.2191, 0.2242]], "relaxed_in": "r²SCAN+rVV10", "starting_structure": "a calculated one from the Open Quantum Materials Database"}, "ground_state": {"method": "r²SCAN+rVV10", "program": "dft", "energy_above_hull_meV_per_atom": 0, "magnetic_order": "none"}, "run_times": {"this_property": ["r²SCAN+rVV10 single point with band energies, 6 runs (10 atoms, 48 k-points): from 5 s (bands at 48 k-points) to 17 s (bands at 320 k-points) on 16 vCPUs (Intel Xeon), summing to 58 s.", "r²SCAN+rVV10 single point with band energies (10 atoms, 48 k-points, bands at 1 k-point): 5 s on 4 vCPUs (Intel Xeon).", "BoltzTraP2, band interpolation and Boltzmann transport (10 atoms, 9 bands, 638 irreducible k-points): 29 s on 4 vCPUs (AMD EPYC).", "Together these used 18 vCPU-minutes."]}}